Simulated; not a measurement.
{"film": "amorphous InGaZnO₄ (cooled at 270 K/ps)", "defect": "two H in an oxygen vacancy", "series": "Pairs of H in oxygen vacancies in amorphous InGaZnO₄ (cooled at 270 K/ps), from site to site", "method": "Plane-wave PAW DFT in our DFT code, at the one k-point (¼, ¼, ¼) and at the film's own fixed lattice. r²SCAN found the structures, with the middle of a smooth cutoff at 330 eV in the searches and then at 540 eV. HSE06, DD-PBE0 and HISS are single points at those structures, at 510 eV. DD-PBE0 has 1/ε∞ = 0.279 of exact exchange, by the film's calculated ε∞, and HISS is a double range-separated hybrid. An even number of electrons was relaxed without spin, and then tested for a lower magnetic state in r²SCAN, but in the hybrids only at saddles with a narrow gap. \"HSE06, relaxed\" is no single point, but has each structure converged again in HSE06. At each charge DFT relaxed starting structures about the site, and for a full shell that stayed there a learned potential proposed more. The lowest form at the site was taken, which needn't be the lowest in the cell. Where hops were searched, it then settled, step by step, into any lower minimum that it reaches with its electrons kept, either over less than 0.2 eV or, if that minimum is no hop away, by a way no higher than its lowest hop. Values are for the settled form unless they say otherwise. At charge 0 only forms with both H on metals were searched, and others may lie lower. At +2, which was searched less widely, the pair is H₂, or one H on metal with a hydroxyl near it. A formation energy has the Fermi level at the conduction edge, counts O from ½O₂ and H from ½H₂ at rest, and has Kumagai and Oba's correction for a charge's images. A level (q/q′) is the Fermi level at which those charges tie. Levels are counted from the same method's conduction edge in the perfect cell, with its atoms at rest, so a negative one is in the gap and a positive one in the band. That edge is at Γ, from a 2×2×2 mesh. Electrons that spread over more than a quarter of the atoms are the band's, and give no value. Atoms' shares and charges, lengths and harmonic wavenumbers are r²SCAN's. A free energy adds the ideal gas and three modes for each atom that comes or goes, and no other change in the film's vibrations or edges. To see whether the glass itself had relaxed, each full shell's form was undone, with any missing O put back in the best of up to 25 holes. A form one hop away wasn't, and may include such a gain. It's the end of one of the lowest few hops, and others may end lower. In, Ga and Zn count as bonded to O within 2.65, 2.35 and 2.5 Å, and to H within 2.45, 2.2 and 2.25. A bond to O is broken or made if it passes that by 0.15 Å on both sides. Coordinates are in Å from the O, the vacant site, the H or the middle of two H.", "film's_making": "The film is modelled by 8 cubic, periodic and stoichiometric cells of 168 atoms, with no surface and no hydrogen of their own. A learned potential cooled each from a melt, at 270 K/ps from 1,900 to 700 K, at no pressure. r²SCAN relaxed the cells to zero pressure, though a cube keeps a shear stress of about 1 GPa, and aged them: it put a vacancy (neutral, and +2) or a proton at each O, or a hydride beside each metal atom, relaxed, undid that and relaxed again, and kept any form that was over 0.04 eV lower with no O–O or metal–metal bond. A wider search can still find lower ones. A sputtered or ALD film isn't made so, and its structure may differ.", "known_errors": "At 34 sites r²SCAN's search was repeated with twice the effort and another seed. Of their 60 forms, 49 kept their energy within 0.05 eV. Seven came out lower, by up to 0.4 eV (about 30% of r²SCAN's gap), and four higher, by up to 0.75. Forms in five compositions were relaxed again in cells eight times as large, in r²SCAN at the lower cutoff and with no new search. Some bare vacancies then gave their electrons to the band, and fell by 0.4 to 1.5 eV (30% of r²SCAN's gap or more), so the small cell can hold forms that a film wouldn't. They were all three neutral ones whose filled level lay within 0.3 eV of the conduction edge, three of 13 from there to 0.7, and seven of nine at +1 within 0.6, but none of 13 deeper forms. With electrons kept at the defect, 39 levels moved by 0.05 eV (root mean square; 4% of that gap), and 81 formation energies by 0.06, but 20 others, in which more than five atoms move over 0.5 Å, by 0.18 (15%). At the same structures, 16 r²SCAN levels differed in VASP by 0.04 eV, and 40 formation energies by 0.07 (root mean squares; 3 and 5% of the gap). From each method's conduction edge, 29 levels lay on average 0.57 eV higher in r²SCAN than in the RPA with G₀W₀'s edge, and 0.40 higher in HSE06 (19 and 14% of G₀W₀'s gap). DD-PBE0's and HISS's differed from the RPA's by 2 and 5% of it (root mean squares), though their gaps are 17% wider.", "lab_check": "We found no measured thermodynamic level or formation energy of this defect in an amorphous film, so those and their trends with composition are unchecked. HSE06's gap of amorphous InGaZnO₄ is 21% under measured ones, and DD-PBE0's and HISS's are 8 to 9% over.", "cell": {"atoms": "In24 Ga24 Zn24 O96", "side_Å": 12.87, "film's_density_g/cm³": 5.75}, "site": "cell 4, site 79 (InGaZn2), an O that was chosen at random, apart from its cell's others", "that_O_in_the_perfect_film": {"its_metals_(and_how_many_O_each_has)": "Ga at 1.84 Å (4 O), Zn at 2.05 Å (4 O), In at 2.14 Å (6 O), Zn at 2.18 Å (4 O)", "Bader_charge_e": -1.32, "electron's_potential_energy_over_the_mean_at_O_eV": -0.22, "atoms_within_3.5_Å_xyz": "O 0.00 0.00 0.00; Ga 0.89 -1.14 1.14; Zn -1.47 -0.83 -1.17; In 0.77 1.17 -1.62; Zn -1.62 1.38 0.47; O -0.87 2.48 -0.97; O 1.45 0.02 2.46; O -1.02 0.34 -2.68; O -0.49 -2.27 1.71; O -3.03 0.15 -0.22; O 1.96 -2.39 0.23; O 1.60 -0.57 -2.75; O -1.45 1.80 2.35; O -1.68 -2.68 -0.99"}, "cell's_gap_eV": {"r²SCAN": 1.23, "HSE06": 2.37, "DD-PBE0": 3.34, "HISS": 3.25, "HSE06, relaxed": 2.43}, "calculated_static_permittivity_in_the_correction": 12.3, "charges": [{"charge": "+2", "starting_structures": "31, of which 1 went to another place or bonding", "hydrogen_is": "one H on metal and a hydroxyl", "hydrogen": [{"nearest_O_Å": 2.687, "its_metals": "Ga at 1.65 Å (3 O), In at 2.05 Å (5 O)", "other_H_Å": 3.626, "Bader_charge_e": -0.48}, {"nearest_O_Å": 0.975, "next_O_Å": 2.25, "between_those_O_Å": 2.83, "nearest_O's_metals": "Ga at 1.85 Å (4 O), Zn at 1.99 Å (4 O)", "other_H_Å": 3.626, "Bader_charge_e": 0.62}], "from_the_chosen_site_Å": 2.16, "film's_change": {"furthest_move": "O by 0.46 Å", "bonds_broken": "1 In–O"}, "H's_wavenumbers_cm⁻¹": [3581, 1663, 947, 773, 695, 635], "formation_energy_eV": {"r²SCAN": 2.98, "HSE06": 3.21, "DD-PBE0": 4.04, "HISS": 4.13, "HSE06, relaxed": 3.25}, "of_which_the_images'_correction_in_r²SCAN_eV": 0.46, "to_add_for_a_free_energy_eV": {"for its O, against 0.2 bar of O₂": {"100 °C": -0.39}, "for its H, against 0.05 bar of H₂": {"100 °C": 0.74}, "note": "Those two gases can't be in equilibrium together. In H₂, water sets a far lower potential for O, which wasn't calculated."}}, {"charge": "+1", "starting_structures": "2, of which 1 trapped their charge elsewhere in the film and 1 gave electrons to the conduction band", "no_form": "r²SCAN found none here, and the hybrids weren't tried."}, {"charge": "0", "starting_structures": "39", "hydrogen_is": "two H on metals", "hydrogen": [{"nearest_O_Å": 2.476, "its_metals": "Zn at 1.75 Å (3 O), Zn at 1.78 Å (3 O), Ga at 2.05 Å (3 O)", "other_H_Å": 2.199, "Bader_charge_e": -0.5}, {"nearest_O_Å": 2.531, "its_metals": "Ga at 1.67 Å (3 O), In at 1.88 Å (5 O)", "other_H_Å": 2.199, "Bader_charge_e": -0.44}], "from_the_chosen_site_Å": 0.28, "film's_change": {"furthest_move": "Zn by 0.23 Å"}, "atoms_within_3.5_Å_xyz": "H -1.05 -0.08 0.31; H 1.05 0.08 -0.31; Ga 0.69 -1.00 0.90; In 0.61 1.22 -1.75; Zn -1.83 -0.70 -1.12; Zn -1.98 1.43 0.39; O 1.13 0.09 2.33; O -0.64 -2.19 1.55; O -1.04 2.45 -1.02; O 1.73 -2.36 0.04; O -1.19 0.33 -2.65; O 1.43 -0.49 -3.01; O -1.93 -2.58 -1.09; O -1.75 1.96 2.24; In 0.26 2.05 2.79; O -3.45 0.30 -0.38", "H's_wavenumbers_cm⁻¹": [1720, 1259, 1116, 952, 689, 617], "formation_energy_eV": {"r²SCAN": 4.63, "HSE06": 4.54, "DD-PBE0": 4.57, "HISS": 4.82, "HSE06, relaxed": 4.54}, "a_lower_form_one_hop_away": {"hop": "H moves among the metals", "barrier_in_r²SCAN_eV": 0.52, "formation_energy_eV": {"r²SCAN": 4.13, "HSE06": 4.06, "DD-PBE0": 4.08, "HISS": 4.29, "HSE06, relaxed": 4.06}}, "to_add_for_a_free_energy_eV": {"for its O, against 0.2 bar of O₂": {"100 °C": -0.39}, "for its H, against 0.05 bar of H₂": {"100 °C": 0.63, "250 °C": 0.87}, "note": "Those two gases can't be in equilibrium together. In H₂, water sets a far lower potential for O, which wasn't calculated."}}], "level_(+2/0)_from_the_conduction_edge_eV": {"r²SCAN": 0.83, "HSE06": 0.67, "DD-PBE0": 0.26, "HISS": 0.35, "HSE06, relaxed": 0.64}, "that_level_with_the_lower_forms_one_hop_away_eV": {"r²SCAN": 0.58, "HSE06": 0.43, "DD-PBE0": 0.02, "HISS": 0.08, "HSE06, relaxed": 0.4}, "stable_charge_at_the_conduction_edge,_before_any_hop": {"r²SCAN": "+2", "HSE06": "+2", "DD-PBE0": "+2", "HISS": "+2", "HSE06, relaxed": "+2"}, "those_methods_agree_on_it": true, "formation_energy_of_this_site's_vacancy_with_no_H,_before_any_settling_elsewhere,_by_charge_eV": {"+2": {"r²SCAN": 4.88, "HSE06": 5.16, "DD-PBE0": 6.02, "HISS": 6.18, "HSE06, relaxed": 5.2}, "0": {"r²SCAN": 4.15, "HSE06": 3.97, "DD-PBE0": 4.05, "HISS": 4.45, "HSE06, relaxed": 3.96}}, "energy_of_filling_it_from_H₂,_for_each_H,_with_electrons_at_the_conduction_edge_eV": {"from charge 0 to 0": {"r²SCAN": 0.24, "HSE06": 0.28, "DD-PBE0": 0.26, "HISS": 0.18, "HSE06, relaxed": 0.29}, "from charge +2 to 0": {"r²SCAN": -0.12, "HSE06": -0.31, "DD-PBE0": -0.72, "HISS": -0.68, "HSE06, relaxed": -0.33}}, "note_on_the_runs": "A run of rough relaxations has up to four, with the time of all and the steps of the longest.", "run_times": ["rough r²SCAN relaxations of a search, in our DFT code, 23 runs (168 to 169 atoms): 53 to 429 s each on 8 vCPUs (AMD EPYC).", "relaxations with a learned potential, and not DFT, 2 runs (169 atoms): 3 to 7 s each on one shared H100.", "r²SCAN relaxation and single point, in our DFT code, 2 runs (169 atoms): 214 to 277 s each on 8 vCPUs (AMD EPYC).", "single points in HSE06, DD-PBE0, HISS, with the search for lower states, in our DFT code, 3 runs (168 to 169 atoms): 38 to 53 s each on one H200.", "HSE06 relaxation and single point, in our DFT code, 3 runs (168 to 169 atoms): 20 to 45 s each on one H200.", "r²SCAN force constants by finite differences, in our DFT code, 3 runs (168 to 169 atoms): 219 to 562 s each on 8 vCPUs (AMD EPYC).", "the molecule O₂ in each method, in our DFT code (2 atoms): 69 s on one H200.", "the molecule H₂ in each method, in our DFT code (2 atoms): 52 s on one H200.", "r²SCAN relaxation and single point, in our DFT code (168 atoms): 19 s on one H200.", "single points in r²SCAN, HSE06, DD-PBE0, HISS, with the search for lower states, in our DFT code (168 atoms): 122 s on one H200.", "single points in HSE06, with the search for lower states, in our DFT code (168 atoms): 40 s on one H200."]}